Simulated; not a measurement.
{"formula": "Ca2Ir3Si5", "space_group": "C2/c", "property": "orbital make-up of the electronic states", "method": {"name": "r²SCAN, with Löwdin's projections of the states", "program": "our DFT code", "known_error": "In our tests on 61 crystals, our DFT code and VASP agreed within 0.05 eV on a centre and 1 point on a share nine times in ten, but another choice of orbitals often changes a share by 10 to 60% of itself, and typically moves a centre by 0.1 eV, or by 0.3 for an early metal's d and 0.7 for a metal's p."}, "notes": ["Our DFT code projects the states on free atoms' orbitals, made orthogonal by Löwdin's method, and our own script averages over energy, so counts and shares are approximate.", "A shell's centre is the mean energy of the middle 80% of its filled states, over all its element's atoms, and its marks are the means around their 10% and 90% points. Its count includes its share of the bonds, so a formally empty shell has one too.", "Energies are from the Fermi level, and states are counted down to −12 eV, or −17 for Si 3p. A shell may have gaps between its marks, so its centre is a mean and needn't be a level. Weight in a distant band can pull a mark far out, and the centre too.", "Densities of states are of both spins, and are converged to about 5%, except beside narrow peaks and in dips. Those at the Fermi level are averaged over about 0.1 eV, so beside a steep edge they take in its tail.", "The rest of the states lies in shells that aren't named, such as most elements' outer s, or in no orbital, as between the atoms. Most metals' empty p shells aren't projected on, so their neighbours' counts and shares take in part of that weight.", "The empty d shell of Ca is projected on for the shares, and not for the counts.", "The d shell of Ca is wide enough to take in part of the neighbours' states, so its weight at the Fermi level can be too high.", "These states are calculated without spin–orbit coupling, which would split Ir 5d."], "values": {"filled_shells": {"Ir 5d": {"electrons_per_atom": 8.2, "centre_eV": -3.62, "lower_mark_eV": -6.1, "upper_mark_eV": -1.5}, "Si 3p": {"electrons_per_atom": 2.9, "centre_eV": -4.14, "lower_mark_eV": -8.2, "upper_mark_eV": -0.9}}, "states_at_the_fermi_level_per_eV_per_atom": 0.21, "mean_states_per_eV_per_atom_in_ranges_from_the_fermi_level": {"−1.5 to 0 eV": 0.4, "−0.3 to 0 eV": 0.28, "0 to 0.3 eV": 0.25, "0 to 1.5 eV": 0.29}, "shares_at_the_fermi_level_percent": {"Si 3p": 40, "Ir 5d": 26, "Ca 3d": 17, "the rest": 17}, "states_at_the_fermi_level_per_eV_per_atom_of_its_element": {"Ca 3d": 0.17, "Ir 5d": 0.18, "Si 3p": 0.17}}, "structure": {"cell": {"a": 11.072, "b": 11.917, "c": 5.697, "beta": 118.36}, "sites": [["Ca", "8f", 0.2324, 0.1342, 0.2415], ["Ir", "4e", 0, 0.504, 0.25], ["Ir", "8f", 0.101, 0.1408, 0.6275], ["Si", "4e", 0, 0.0106, 0.25], ["Si", "4e", 0, 0.2747, 0.25], ["Si", "4e", 0, 0.7103, 0.25], ["Si", "8f", 0.1628, 0.3983, 0.1654]], "relaxed_in": "r²SCAN", "starting_structure": "a calculated one from the Alexandria database"}, "ground_state": {"method": "r²SCAN", "program": "our DFT code", "energy_above_hull_meV_per_atom": 0, "magnetic_order": "none"}, "notes_on_the_results": {"notes": ["Within 1.5 eV of the Fermi level the density of states, per eV and atom and averaged over about 0.1 eV, is highest (0.55) at the lower end of that range. Within 1.5 eV of the Fermi level it is lowest (0.21) at the Fermi level."]}, "run_times": {"this_property": ["Our DFT code, r²SCAN single point with density of states, 2 runs (20 atoms, 175 k-points, 1,053-point k-mesh for the density of states): 72 to 78 s each on 16 vCPUs (AMD EPYC).", "Of these, the runs added for the analysis of the shells (methods run: r²SCAN) used 19 vCPU-minutes.", "Of these, the runs added for the analysis of the Fermi level (methods run: r²SCAN) used 21 vCPU-minutes.", "A calculation may also rest on runs that weren't added for it."]}}